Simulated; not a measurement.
{"formula": "Ba2BiSbO6", "space_group": "R-3", "property": "point defect", "of": {"defect": "Sn on Bi's site"}, "method": {"name": "DD-RSH-CAM supercell at one k-point, with the atoms held where r²SCAN left them after a search in PBEsol, and corrected for its size", "program": "VASP 6.6.1, with our DFT code for the band gap and the permittivities, and pydefect 0.10.1 for the correction", "known_error": "Seventeen donors' levels were 0.19 eV from measured ones on average, but the six deeper than 0.1 eV were 0.4 off and the worst 1.7."}, "notes": ["Charges from +1 to −1 were calculated, in a supercell of 60 atoms whose images lie 10.4 Å apart. There, at one mean-value k-point, away from Γ, VASP relaxed nine defect structures with PBEsol, and then, with r²SCAN, the best at each charge that the defect held. A relaxation stops, often at its first step in the second functional, once it is predicted to gain under 4 meV more in the first or 8 meV in the second, and that gain is counted. One that runs out of steps may have up to 50 meV left. The size correction (after Kumagai and Oba) uses a static permittivity of 29 to 35 by axis.", "Only the nearest neighbours are listed, so longer bonds may be left out.", "In our tests on nine oxides of Zn, Cd or main-group metals, DD-RSH-CAM's gap was always wider than the measured one, by 0.7 eV on average. So this gap may be too wide, and levels may lie nearer one edge or both than is given.", "The remaining notes are on the crystal's structure and ground state.", "With spin–orbit coupling a gap in r²SCAN is usually too narrow, so it needn't be nearer the real one than the gap without."], "values": {"host_band_gap_eV": 3.54, "stable_charges": [1, -1], "transition_levels": [{"charges": "+1/-1", "above_valence_band_eV": 2.51, "below_conduction_band_eV": 1.03}]}, "structure": {"cell": {"a": 6.08, "c": 14.73}, "sites": [["Ba", "6c", 0, 0, 0.251], ["Bi", "3a", 0, 0, 0], ["Sb", "3b", 0, 0, 0.5], ["O", "18f", 0.027, 0.4679, 0.2448]], "relaxed_in": "r²SCAN", "starting_structure": "a measured one from the Crystallography Open Database"}, "ground_state": {"method": "r²SCAN", "program": "our DFT code", "energy_above_hull_meV_per_atom": 0, "magnetic_order": "none"}, "notes_on_the_results": {"notes": ["VASP then ran DD-RSH-CAM on three of the defect's structures and on the perfect cell, with the atoms held. Those are the states that were stable in r²SCAN or might become so, and the hybrid hasn't tested any other charge. The valence-band top is the perfect cell's highest level, moved by r²SCAN's step from its k-point to the true top, and the gap of 3.5 eV is DD-RSH-CAM's by our DFT code. These values leave out spin–orbit coupling, which narrows the ground state's gap by 0.27 eV. DD-RSH-CAM's share of exact exchange falls from 100% at short range to 20% at long range, which is the inverse of the crystal's electronic permittivity, and is half way between at 0.4 Å.", "As the Fermi level rises through the gap, the defect's charge goes from +1 to −1. (+1/−1) lies 2.51 eV above the valence-band top and 1.03 eV below the conduction-band bottom. It takes more than one electron at once (negative U), and there the charge 0 lies 0.39 eV higher.", "Counting from the valence-band top, the study from r²SCAN's energies, in HSE06's gap of 2.9 eV, has (+1/−1) at 2.24 eV. That puts (+1/−1) 0.63 eV below HSE06's conduction-band bottom.", "At a charge of −1, it has 6 O at 2.33 to 2.36 Å, where Bi had 6 O at 2.32 Å. At a charge of +1, it has 6 O at 2.13 Å, where Bi had 6 O at 2.32 Å.", "The remaining notes are on the crystal's structure and ground state.", "Without spin–orbit coupling, a wide gap in r²SCAN of an oxide of Bi is typically within about 10% of the measured edge of absorption."]}, "run_times": {"this_property": ["Our DFT code, r²SCAN DFPT permittivity and Born charges with their ground state (10 atoms, 4×4×4 k-mesh, further k-points of its own for the field's response): 25 s on 16 vCPUs (AMD EPYC).", "Our DFT code, RPA@r²SCAN dielectric matrix at one q-point with its ground state (10 atoms, 4 k-points, 656 empty bands, 150 eV screening cutoff): 10 s on 16 vCPUs (AMD EPYC).", "Our DFT code, DD-RSH-CAM single point (10 atoms, 4×4×4 k-mesh): 32 s on 16 vCPUs (AMD EPYC).", "Our DFT code, DD-RSH-CAM's screened stand-in single point with band energies (10 atoms, 4×4×4 k-mesh, bands at 2 k-points): 50 s on 16 vCPUs (AMD EPYC).", "Our DFT code, r²SCAN single point (10 atoms, 4×4×4 k-mesh): 6 s on 4 vCPUs (AMD EPYC).", "Our DFT code, HSE06 single point with band energies (10 atoms, 4×4×4 k-mesh, bands at 2 k-points): 34 s on 16 vCPUs (AMD EPYC).", "Our DFT code, r²SCAN single point with band energies (10 atoms, 5×5×5 k-mesh, bands at 4 k-points): 9 s on 4 vCPUs (AMD EPYC).", "Our DFT code, r²SCAN DFPT Γ-point phonons, permittivity and Born charges with their ground state (10 atoms, 4×4×4 k-mesh, further k-points of its own for the field's response): 26 s on 16 vCPUs (AMD EPYC).", "pydefect, finite-size charge corrections, 10 runs: 2 to 3 s each on 4 vCPUs (AMD EPYC), summing to 22 s.", "Its runs, timed or not, include those on the perfect crystal, and the semilocal search for the defect's structures."]}}